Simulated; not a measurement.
{"formula": "Cs2LiLuBi2", "space_group": "Ibam", "property": "relaxed structure and formation energy", "method": {"name": "r²SCAN+rVV10", "program": "our DFT code"}, "notes": ["A learned potential took the relaxation's first steps, and DFT finished it. No distortion of lower symmetry was looked for, except any that an order of spins or orbitals brings, so the crystal may be unstable against one.", "The values with spin–orbit coupling rest on a further run, with no atom moved. All the others leave it out. In our tests on six compounds, our DFT code and VASP differed by 0.01 eV per atom on average in the coupling's effect on the formation energy.", "The hull is built from a list of measured and predicted phases of these elements, in the same method. Most of those were relaxed by a learned potential and then loosely by DFT, which in a few left the potential's cell as it was.", "Without spin–orbit coupling, which lowers free atoms of Tl, Pb, Bi and Po, the cohesive energy is too high.", "The formation energy is relative to bcc Cs, bcc Li, hcp Lu (ferromagnetic in r²SCAN+rVV10, unlike the real metal; the moments lower that metal by about 25 meV per Lu atom) and rhombohedral Bi.", "Our list of phases has no other structure of this formula, so none was compared.", "Without spin–orbit coupling, the gap in r²SCAN+rVV10 of a compound of Pb, Bi or Po can be far wider than the real one, as it is in PbTe and Bi₂Te₃.", "With spin–orbit coupling a gap in r²SCAN+rVV10 is usually too narrow, so it needn't be nearer the real one than the gap without."], "structure": {"cell": {"a": 7.35, "b": 17.489, "c": 7.389}, "sites": [["Cs", "8j", 0.2232, 0.1791, 0], ["Li", "4a", 0, 0, 0.25], ["Lu", "4b", 0.5, 0, 0.25], ["Bi", "8j", 0.2438, 0.4094, 0]], "relaxed_in": "r²SCAN+rVV10", "before_relaxation": {"source": "a guess, made by putting other elements into another crystal's structure, and relaxing or resizing it with learned potentials", "space_group": "Ibam", "cell": {"a": 7.395, "b": 17.775, "c": 7.498}, "sites": [["Cs", "8j", 0.2301, 0.1769, 0], ["Li", "4a", 0, 0, 0.25], ["Lu", "4b", 0.5, 0, 0.25], ["Bi", "8j", 0.2422, 0.4122, 0]]}}, "values": {"formation_energy_eV_per_atom": -0.748, "energy_above_hull_meV_per_atom": 0, "cohesive_energy_eV_per_atom": 2.89, "band_gap_eV": 1.31, "gap_is_direct": false, "least_direct_gap_eV": 1.39, "density_g_per_cm3": 6.05, "volume_Å3_per_atom": 39.57, "magnetic_order": "none", "formation_energy_with_spin_orbit_eV_per_atom": -0.735, "band_gap_with_spin_orbit_eV": 1.14, "least_direct_gap_with_spin_orbit_eV": 1.23, "dimensions_of_bonding": 3, "is_polar": false, "nearest_neighbours_Å": {"Lu–Bi": 3.02, "Li–Bi": 3.08, "Cs–Bi": 3.85}, "neighbours": {"Cs": "5 Bi at 3.85 to 4.13 Å, 2 Li at 3.99 Å, 2 Lu at 4.17 Å and 4 Cs (2 at 4.43 and 2 at 4.47 Å) [1 more Bi at 4.72 Å]", "Li": "4 Bi at 3.08 Å, 2 Lu at 3.67 Å, 2 Li at 3.69 Å and 4 Cs at 3.99 Å", "Lu": "4 Bi at 3.02 Å, 2 Li at 3.67 Å, 2 Lu at 3.69 Å and 4 Cs at 4.17 Å", "Bi": "2 Lu at 3.02 Å, 2 Li at 3.08 Å and 5 Cs at 3.85 to 4.13 Å [1 more Cs at 4.72 Å]"}, "lowest_mixture_of_other_formulas": [{"formula": "Cs3LuBi2", "space_group": "Ibam", "share_of_atoms": 0.5, "formation_energy_eV_per_atom": -0.687, "structure_is_from": "our own calculations"}, {"formula": "CsLi2Bi", "space_group": "Pmmn", "share_of_atoms": 0.333, "formation_energy_eV_per_atom": -0.619, "structure_is_from": "OQMD"}, {"formula": "LuBi", "space_group": "Fm-3m", "share_of_atoms": 0.167, "formation_energy_eV_per_atom": -0.929, "structure_is_from": "the Materials Project"}], "energy_above_that_mixture_meV_per_atom": -44}, "notes_on_the_results": {"notes": ["The relaxed crystal is itself among the listed phases, one built by analogy with a form of Cs₂LiAlBi₂.", "No moments survive from a start with parallel spins.", "The band gap is indirect, from a point near k = (0.5, 0, 0) to Γ. The least direct gap lies at a point near k = (0.5, 0, 0). Here k is in the reciprocal axes of the conventional cell."], "on_the_method": {"known_error": "On compounds with a large volume per atom in our tests, it missed measured formation enthalpies by 0.06 eV per atom and volumes by 1.7% on average. Its competing phases and elements may have used any of our builds. Put on one zero, their energies agreed within 0.13 meV per atom in nine of ten, but about one magnetic run in fifty ended in another state."}}, "run_times": {"relaxation_and_ground_state": ["The learned potential PET-MAD, first guess at the structure, which DFT may not use (12 atoms): 13 s on 4 vCPUs (Intel Xeon).", "Our DFT code, r²SCAN+rVV10 single point, 2 runs (12 atoms): 10 s (16 k-points) and 24 s (3×3×3 k-mesh, spin-polarised) on 4 vCPUs (Intel Xeon).", "Our DFT code, r²SCAN+rVV10 relaxation, 2 runs (12 atoms): 10 s (75 k-points, 2 steps) and 17 s (3×3×3 k-mesh, 7 steps) on 16 vCPUs (Intel Xeon).", "Our DFT code, r²SCAN+rVV10 single point with band energies, 2 runs (12 atoms, 3×3×3 k-mesh): 9 s (bands at 27 k-points) and 16 s (bands at 45 k-points) on 16 vCPUs (Intel Xeon).", "Our DFT code, r²SCAN+rVV10 single point with band energies (12 atoms, 3×3×3 k-mesh, bands at 13 k-points): 21 s on 4 vCPUs (Intel Xeon).", "Our DFT code, r²SCAN+rVV10+SOC single point with band energies, 2 runs (12 atoms, 16 k-points): 16 s (bands at 12 k-points) and 43 s (with a search for the band edges over many further k-points) on 16 vCPUs (Intel Xeon).", "Together these used 34 vCPU-minutes."]}}